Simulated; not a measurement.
{"formula": "Fe(SO4)(OH)", "space_group": "C2/c", "property": "magnetic ordering temperature, exchange couplings and magnons", "method": {"name": "r²SCAN+U (U = 2.5 eV on Fe) fit to collinear orders' energies, with a classical Monte Carlo", "program": "The DFT code and UppASD 6.0.2", "known_error": "On oxides and fluorides with a U it was mostly too low, and came within a quarter of the measured ordering temperature for 7 of 9 in our first test but only 1 of 11 in a second, where it gave 0.1 to 2 times the measured one, and it was far too high for a ferromagnetic iodide."}, "notes": ["The couplings are from the energies of collinear orders, with the relaxed crystal held. 20 runs were made, in cells of up to 32 atoms. The k-meshes have 30 to 63 points.", "The magnons are from linear spin-wave theory without anisotropy.", "The Curie–Weiss temperature is much rougher than an ordering temperature, and can have the wrong sign where couplings compete.", "A coupling's neighbours are the number of such pairs that an atom of its first site has, on average.", "With the same couplings, quantum spins S would have mean-field and Curie–Weiss temperatures (S + 1)/S times as large as these classical ones.", "With a U the couplings and magnons may still be too strong. Classical spins order too low, which can hide that in the temperature.", "The remaining notes are on the crystal's structure and ground state.", "In our tests on oxides, the gap in r²SCAN with a U missed measured ones by 0.5 eV on average, and was about as often too wide as too narrow.", "r²SCAN+U can choose the wrong magnetic order, or give one to a crystal that really has none."], "caution": "Some of these results are doubtful; see the notes after them.", "structure": {"cell": {"a": 7.431, "b": 7.178, "c": 7.372, "beta": 119.78}, "sites": [["Fe", "4a", 0, 0, 0], ["H", "4e", 0, 0.2289, 0.25], ["S", "4e", 0, 0.6166, 0.25], ["O", "4e", 0, 0.0938, 0.25], ["O", "8f", 0.0026, 0.2657, 0.9159], ["O", "8f", 0.1818, 0.4929, 0.3398]], "relaxed_in": "r²SCAN+U (U = 2.5 eV on Fe)", "starting_structure": "a calculated one from the Open Quantum Materials Database"}, "values": {"neel_temperature_K": 128, "mean_field_temperature_K": 296, "curie_weiss_temperature_K": -323, "model_keeps_the_order": true, "magnon_bandwidth_meV": 31, "fastest_magnon_speed_km_per_s": 16, "slowest_magnon_speed_km_per_s": 1.9, "mean_spins_with_what_they_induce_μB": {"Fe": 5.0}, "chief_couplings": [{"pair": "Fe–Fe", "distance_Å": 3.69, "neighbours": 2, "spins": "opposed", "J_meV": -32.9}, {"pair": "Fe–Fe", "distance_Å": 5.16, "neighbours": 2, "spins": "opposed", "J_meV": -1.8}, {"pair": "Fe–Fe", "distance_Å": 5.16, "neighbours": 4, "spins": "parallel", "J_meV": -0.5}, {"pair": "Fe–Fe", "distance_Å": 6.45, "neighbours": 2, "spins": "opposed", "J_meV": -5.2}, {"pair": "Fe–Fe", "distance_Å": 7.18, "neighbours": 2, "spins": "parallel", "J_meV": -0.12}, {"pair": "Fe–Fe", "distance_Å": 7.34, "neighbours": 2, "spins": "opposed", "J_meV": -0.09}, {"pair": "Fe–Fe", "distance_Å": 7.37, "neighbours": 2, "spins": "parallel", "J_meV": -0.7}, {"pair": "Fe–Fe", "distance_Å": 7.43, "neighbours": 2, "spins": "parallel", "J_meV": -0.07}]}, "measured": ["Measured on Fe(OH)SO4 (phase not stated): Néel temperature 111 K (Mössbauer spectroscopy)."], "ground_state": {"method": "r²SCAN+U", "program": "dft", "energy_above_hull_meV_per_atom": 0, "magnetic_order": "antiferromagnetic"}, "notes_on_the_results": {"notes": ["They are fitted to E = −Σ J e·e over pairs of unit vectors, so a positive J favours parallel spins. There are 10 couplings, out to 7.4 Å, which take in those of longer bonds. Of the couplings, 2 are too small to tell from none, and taken as none. The fit has no separate term for one bond within that reach. The fit misses the energies by 0.03 meV per spin, where those energies span 80 meV per spin.", "All of one atom's couplings add up to: Fe +76.5 meV. In such a sum each counts as positive where it favours this order. In the model, parallel spins lie 80 meV per spin above this order, with the structure held.", "In the model this order is stable against every small turn, so no spiral, canting or other order lies lower.", "In one direction its order has next to no stiffness, since its layers or chains are hardly coupled or since couplings cancel, and a lone layer or chain of such spins never quite orders. So the Monte Carlo's figure is only an estimate: the temperature at which the order spreads across the finite sample that was simulated, or across one of its layers. Whether and where the real crystal orders would depend on its anisotropy and on quantum fluctuations, which are left out."]}, "run_times": {"this_property": ["r²SCAN+U single point, 19 runs (spin-polarised): from 6 s to 20 s (both of those: 32 atoms, 30 k-points) on 16 vCPUs, summing to 3.5 min.", "r²SCAN+U single point (16 atoms, 63 k-points, spin-polarised): 14 s on 4 vCPUs (AMD EPYC).", "UppASD, classical Heisenberg Monte Carlo temperature scan with the model's ground state and spin waves (4 spins and 36 couplings per cell, supercells of some thousands of spins): 47 s on 16 vCPUs (AMD EPYC).", "Together these used 69 vCPU-minutes."]}}